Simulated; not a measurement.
{"formula": "Y2Pt3ZnSi4", "space_group": "P-4m2", "property": "Bader charges", "method": {"name": "r²SCAN, with Bader's analysis of the density", "program": "our DFT code", "known_error": "In our tests on over 100 crystals, our DFT code's and VASP's mean charges of an element differed by 0.01 e in the median, and by about 0.3 e at most, in perchlorates, where our DFT code's match a calculation with all the electrons."}, "notes": ["Sites are numbered by element in the order of the structure's list, and are given only where an element's atoms differ by 0.05 e or more.", "A Bader charge is not an oxidation state: in a salt it's usually smaller, and in an alloy it also counts how the atoms share the space.", "Our own script averages the atoms' charges, and gives any maximum of the density on a bond between two like atoms of a non-metal or metalloid to those atoms.", "Electrons between the atoms, as in an electride, count as an atom's unless the density has a maximum there.", "The values leave out spin–orbit coupling."], "structure": {"cell": {"a": 4.11, "c": 10.126}, "sites": [["Y", "2g", 0, 0.5, 0.2504], ["Pt", "1a", 0, 0, 0], ["Pt", "2g", 0, 0.5, 0.6246], ["Zn", "1b", 0.5, 0.5, 0], ["Si", "1c", 0.5, 0.5, 0.5], ["Si", "1d", 0, 0, 0.5], ["Si", "2g", 0, 0.5, 0.8602]], "relaxed_in": "r²SCAN", "starting_structure": "a calculated one from the Alexandria database"}, "values": {"mean_charges_e": {"Y": 1.79, "Pt": -2.15, "Zn": 0.15, "Si": 0.68}, "charges_of_unlike_sites_e": {"Pt1": -1.55, "Pt2": -2.45, "Si1": 1.19, "Si2": 1.17, "Si3": 0.18}, "mean_basin_volumes_Å3": {"Y": 14.9, "Pt": 25.1, "Zn": 13.7, "Si": 13.0}}, "ground_state": {"method": "r²SCAN", "program": "our DFT code", "energy_above_hull_meV_per_atom": 0, "magnetic_order": "none"}, "run_times": {"this_property": ["Our DFT code, r²SCAN single point with Bader charges (10 atoms, 576 k-points): 36 s on 4 vCPUs (AMD EPYC)."]}}